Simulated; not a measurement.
{"fragment": "SiCl2N(CH3)2", "formula": "SiC2H6NCl2", "face": "NiSi(010)", "about": "Part of a network of reactions for the thermal atomic layer deposition of NiSi on itself. The slab was cut from the crystal at rev-vdW-DF2's lattice (a = 5.156, b = 3.364, c = 5.600 Å), and is 6.7 Å thick, with its lowest 40% of atoms held and Ni and Si outermost. In rev-vdW-DF2 its surface energy is 16% above that of the lowest face that was tried, (111), at chemical potentials midway between those of the film's equilibria with its two neighbouring solids. In rev-vdW-DF2's tests of this slab with Cl, CO and an adatom, a finer k-mesh than the energies' moved an energy of adsorption by up to 0.01 eV (0.9%), a wider cell (where the site was the same) by 0.05 eV (3.9%), and more held layers by 0.03 eV (2.3%), where the percentages are of those energies' mean size. Large adsorbates in the wide cell also shift the top atoms sideways, by up to 0.5 Å, which those tests don't cover. ", "method": "Plane-wave PAW DFT. rev-vdW-DF2 made the structures and vibrations, from starts that learned potentials proposed, and r²SCAN+rVV10, optB88-vdW and RPBE are single points on those structures. optB88-vdW is close kin to rev-vdW-DF2, so their agreement shows little, and RPBE has no dispersion, so it binds large fragments too weakly. A star marks what is adsorbed. Each fragment is alone in its cell on a clean face, where a film that grows is crowded and rough. Energies are electronic, with no zero-point energy unless they say so. The slab is Ni40Si40, with its lowest 32 atoms held, in a cell of 1.16 nm² by 25 Å, with a dipole correction. Its k-mesh is 2×2 shifted for structures and 3×3 shifted for energies, which are extrapolated from a Gaussian smearing of 0.2 eV. Each energy had a search for lower electronic states. rev-vdW-DF2's also tested for a magnet, and the other methods have spin only where it found one. Free molecules and solids were relaxed in rev-vdW-DF2 too, in cells and meshes of their own, and each method has one cutoff for them and the slab. Atoms count as bonded within 1.22 times the sum of their covalent radii plus 0.1 Å, and hollows of different stacking aren't told apart. Wavenumbers are with the slab held still, so by the reduced mass the stretch of a bond to one of its atoms is too low, by up to about half where that atom is much the lighter.", "search": "The learned potential PET-MAD relaxed 112 starts, which were made by docking it at random sites. It then tried 96 changes to the lowest. Another learned potential relaxed 144 more starts. DFT relaxed 5 of the proposed structures.", "known_errors": ["Against 9 binding energies of H, O and small molecules on Ru, Rh and Ir, derived from measurements, the mean absolute error was 0.33 eV (29% of the mean size) in rev-vdW-DF2, 0.49 (43%) in r²SCAN+rVV10, 0.33 (29%) in optB88-vdW and 0.29 (25%) in RPBE. In rev-vdW-DF2, all of them were too strong. RPBE's error is mostly that of NH₃ and two alkanes, which it binds too weakly or not at all. In rev-vdW-DF2, 7 differences between them of over 0.2 eV (0.61 on average) were 25% off, and 100% had the right sign. So rev-vdW-DF2 missed our pass mark (0.2 eV and 25%, with differences under 50% off and 85% right in sign). Trends between faces are barely tested. No measured case had a halogen, a precursor or a large ligand, or was on Mo or a compound.", "A random 75 early fragments were searched again, about three times as hard and from another seed. In rev-vdW-DF2 that found a state over 0.1 eV lower (3% of a mean formation energy) in 6 of them, by at most 0.8 eV. The larger ones among them had had about 50 to 65 starts on PET-MAD, where later ones have 112."], "first_starts_that_became_something_else_on_PET-MAD": {"SiClN(CH3)2* + Cl*": 18, "SiN(CH3)2* + 2 Cl*": 4}, "formation_energy_eV": {"reaction": "2 CH4(g) + NH3(g) + SiH4(g) + 2 HCl(g) → SiCl2N(CH3)2* + 5.5 H2(g)", "rev-vdW-DF2": -1.85, "r²SCAN+rVV10": -1.91, "optB88-vdW": -1.95, "RPBE": 0.27, "range": "2.22 eV, 148% of their mean size (0.10 eV without RPBE)", "signs": "differ, but only by RPBE's"}, "in_rev-vdW-DF2": {"bonded": "N to 1 Si; Si to 1 Ni and 1 Si", "bonds_to_the_slab_Å": {"N5–Si(s)": [1.97], "Si10–Ni(s)": [2.2], "Si10–Si(s)": [2.67]}, "own_bonds_Å": {"C1–N5": 1.49, "N5–C6": 1.49, "N5–Si10": 1.95, "Si10–Cl11": 2.09, "Si10–Cl12": 2.11}, "bader_charge_e": -0.33, "bader_charges_e": {"C1": 0.27, "N5": -1.49, "C6": 0.28, "Si10": 1.91, "Cl11": -0.74, "Cl12": -0.74}, "work_function_eV": {"clean": 5.01, "with_it": 4.68}, "d_band_centre_of_the_bonded_atoms_when_clean_eV": -1.77, "largest_move_of_a_slab_atom_Å": 0.17, "wavenumbers_cm-1": "21 68 75 94 117 160 196 210 229 236 251 291 305 356 459 491 504 524 867 992 1066 1089 1137 1195 1378 1405 1411 1420 1432 1439 2911 2921 2990 3000 3027 3030", "poses_and_their_eV_above_it_on_the_structures_mesh": [["N to 1 Si; Si to 1 Ni and 1 Si", 0.0], ["N to 1 Si; Si to 1 Si; Cl to 1 Ni", 0.04], ["N to 1 Si; Si to 1 Ni", 0.05], ["N to 1 Si; Si to 1 Si; Cl to 1 Ni", 0.09], ["N to 1 Si; Si to 1 Ni; Cl to 1 Si", 0.19]], "structure_Å": "C1 0.00 0.00 2.66; H2 0.04 0.10 3.76; H3 -1.04 -0.13 2.35; H4 0.58 -0.88 2.35; N5 0.59 1.22 2.03; C6 1.98 1.36 2.53; H7 2.55 0.45 2.28; H8 1.96 1.49 3.62; H9 2.48 2.22 2.08; Si10 -0.55 2.79 2.12; Cl11 -1.87 2.36 3.68; Cl12 0.72 4.23 2.98; Si(s) 0.23 1.23 0.10; Ni(s) -1.27 2.94 0.04"}, "run_times": ["a search for a fragment's poses with the learned potential PET-MAD (92 atoms): 818 s on 16 vCPUs (Intel Xeon).", "relaxations with a learned potential, and not DFT (92 atoms): 19 s on one shared H100.", "rev-vdW-DF2 relaxation of a slab, 6 runs (80 to 92 atoms): 40 to 296 s each on 16 vCPUs (AMD EPYC, Intel Xeon).", "rev-vdW-DF2 single point on a slab, with a search for lower electronic states, 4 runs (80 to 92 atoms): 38 to 883 s each on 16 vCPUs (Intel Xeon).", "r²SCAN+rVV10 single point on a slab, with a search for lower electronic states, 2 runs (80 to 92 atoms): 326 to 477 s each on 16 vCPUs (Intel Xeon).", "optB88-vdW single point on a slab, with a search for lower electronic states, 2 runs (80 to 92 atoms): 35 to 196 s each on 16 vCPUs (AMD EPYC, Intel Xeon).", "RPBE single point on a slab, with a search for lower electronic states, 2 runs (80 to 92 atoms): 28 to 66 s each on 16 vCPUs (AMD EPYC, Intel Xeon).", "rev-vdW-DF2 force constants of an adsorbate by finite differences in the DFT code, 2 runs (92 atoms): 696 to 2,572 s each on 16 vCPUs (Intel Xeon)."]}